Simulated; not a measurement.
{"formula": "Ta2VRh", "space_group": "P4/mmm", "property": "Bader charges", "method": {"name": "r²SCAN, with Bader's analysis of the density", "program": "our DFT code", "known_error": "In our tests on over 100 crystals, our DFT code's and VASP's mean charges of an element differed by 0.01 e in the median, and by about 0.3 e at most, in perchlorates, where our DFT code's match a calculation with all the electrons."}, "notes": ["A Bader charge is not an oxidation state: in a salt it's usually smaller, and in an alloy it also counts how the atoms share the space.", "Our own script averages the atoms' charges, and gives any maximum of the density on a bond between two like atoms of a non-metal or metalloid to those atoms.", "Electrons between the atoms, as in an electride, count as an atom's unless the density has a maximum there.", "The values leave out spin–orbit coupling."], "caution": "The crystal's structure or ground state is in some doubt; see the notes after the results.", "structure": {"cell": {"a": 3.15, "c": 6.31}, "sites": [["Ta", "2g", 0, 0, 0.2417], ["V", "1c", 0.5, 0.5, 0], ["Rh", "1d", 0.5, 0.5, 0.5]], "relaxed_in": "r²SCAN", "starting_structure": "a calculated one from the Alexandria database"}, "values": {"mean_charges_e": {"Ta": 0.48, "V": 0.35, "Rh": -1.31}, "mean_basin_volumes_Å3": {"Ta": 16.1, "V": 11.7, "Rh": 18.7}}, "ground_state": {"method": "r²SCAN", "program": "our DFT code", "energy_above_hull_meV_per_atom": 36, "magnetic_order": "ferromagnetic", "kind_of_order_is_decided_in_this_method": false}, "notes_on_the_results": {"notes": ["The remaining notes are on the crystal's structure and ground state.", "The magnetic order is undecided, since the lowest states are too close to rank with confidence. DFT often gives a metal weak moments that the real one lacks, so this one's may not be real."]}, "run_times": {"this_property": ["Our DFT code, r²SCAN single point with Bader charges (4 atoms, 3,388 k-points, spin-polarised): 1.8 min on 4 vCPUs (AMD EPYC)."]}}